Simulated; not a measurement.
{"material": "amorphous Ge₁₄Te₃₄Se₃₀S₂₂", "nominal_atomic_percent": {"Ge": 14.0, "S": 22.0, "Se": 30.0, "Te": 34.0}, "how_its_cells_were_made": "A learned potential (a NEP) cooled 6 melts of about 100 atoms (starting temperature 1200 K) at 0.7 K/ps, under 0.3 GPa, and another, PET-MAD, annealed them. VASP, in r²SCAN+rVV10 without spin, then relaxed each glass's atoms and volume at 0 K. The melts were cooled under a load, which was chosen to bring six trial glasses near their measured densities. So fast a quench leaves more disorder than a real glass has, and the composition may really crystallise or unmix.", "cell": "Number 6 of 6. One cell's values scatter about the glass's.", "atoms_in_the_cell": {"Ge": 14, "S": 22, "Se": 30, "Te": 34}, "structure": {"method": "A learned potential's quench, last relaxed in r²SCAN+rVV10 by our DFT code.", "cubic_cell_side_angstrom": 14.548, "positions_angstrom": {"Ge": [[3.21, 7.1, 11.73], [1.17, 2.98, 4.24], [2.12, 5.35, 13.87], [12.17, 7.68, 1.44], [0.0, 9.07, 6.45], [2.46, 7.81, 8.48], [14.31, 4.99, 1.76], [1.77, 0.67, 6.71], [2.32, 11.58, 13.41], [9.74, 8.83, 0.03], [4.48, 9.05, 6.32], [4.28, 0.22, 8.37], [14.2, 0.26, 9.6], [2.22, 14.35, 11.21]], "S": [[1.08, 7.15, 6.86], [3.16, 4.14, 0.88], [6.32, 14.47, 7.57], [11.66, 7.92, 13.81], [2.85, 4.86, 11.83], [0.43, 10.58, 12.75], [1.49, 0.79, 4.49], [3.4, 9.77, 8.11], [9.29, 10.96, 14.03], [4.37, 0.01, 10.59], [9.33, 1.3, 13.69], [2.14, 13.85, 13.39], [0.1, 3.87, 5.96], [10.28, 8.63, 2.21], [5.28, 6.96, 6.82], [14.46, 5.07, 14.06], [14.2, 0.71, 7.39], [5.26, 7.81, 11.17], [1.53, 7.91, 10.47], [4.05, 6.24, 8.38], [0.06, 2.84, 2.32], [12.1, 0.15, 10.18]], "Se": [[0.92, 12.83, 9.98], [5.97, 4.11, 10.85], [6.32, 10.47, 6.02], [1.03, 6.47, 3.01], [12.59, 8.28, 5.33], [7.95, 4.64, 12.03], [12.43, 7.2, 10.27], [2.93, 10.9, 1.06], [0.97, 1.8, 10.88], [3.25, 4.21, 4.41], [3.23, 2.24, 7.67], [3.07, 9.02, 4.38], [2.98, 13.21, 7.11], [10.62, 13.62, 4.17], [7.93, 13.06, 11.56], [2.67, 7.65, 13.95], [6.57, 8.56, 2.49], [12.02, 5.43, 2.14], [12.89, 14.2, 4.32], [12.38, 3.49, 9.36], [10.93, 10.75, 11.16], [13.62, 13.16, 0.7], [14.03, 10.24, 8.38], [1.36, 10.52, 5.08], [8.56, 5.31, 1.51], [10.37, 6.28, 10.98], [4.84, 2.64, 3.75], [8.8, 12.26, 8.13], [7.96, 7.72, 13.55], [3.73, 11.05, 11.61]], "Te": [[8.75, 2.95, 2.96], [6.4, 14.11, 2.17], [2.27, 12.99, 2.4], [9.61, 2.71, 11.75], [13.42, 12.4, 6.22], [9.13, 0.97, 5.2], [7.02, 4.04, 4.84], [6.21, 4.73, 1.04], [4.82, 6.74, 2.39], [12.69, 5.68, 8.21], [6.8, 3.63, 8.51], [9.58, 5.9, 7.92], [9.55, 5.75, 5.15], [10.05, 12.38, 1.3], [11.12, 1.94, 0.68], [7.69, 1.1, 9.22], [6.45, 13.44, 13.69], [9.56, 8.69, 8.0], [14.51, 8.74, 1.79], [13.22, 1.83, 13.39], [7.94, 11.9, 2.97], [5.62, 9.61, 12.75], [4.48, 13.34, 4.0], [2.98, 1.88, 14.48], [10.9, 2.27, 7.25], [7.58, 8.53, 4.86], [5.73, 1.57, 13.71], [11.24, 11.21, 8.81], [12.73, 13.82, 12.61], [7.2, 11.3, 9.84], [8.84, 8.44, 10.77], [11.49, 10.64, 5.16], [12.22, 3.95, 5.41], [13.3, 10.81, 14.51]]}}, "density": {"method": "The volume that VASP's r²SCAN+rVV10 gave after the learned potential's quench.", "known_error": "It was about 4% under the measured density in 32 chalcogenide glasses and films.", "g_per_cm3": 4.55}, "thermal_conductivity": {"method": "Calculated by the harmonic theory of Allen and Feldman, in r²SCAN+rVV10 without spin, by our plane-wave PAW DFT code. That relaxed the cell's atoms again at its volume, to 0.003 eV/Å, and found its force constants by perturbation theory, at 300 eV and Γ. They were interpolated to 4×4×4 wavevectors. The long-ranged forces of the Born charges are left out in this cell, where the filled and empty levels at that k-point, which may be a defect's, lie within 0.5 eV, and the levels there are smeared by 0.05 eV. A mode's diffusivity sums its couplings to the others by the heat flux, and we gave that sum's delta function a Gaussian's standard deviation of 0.38 meV, which is four spacings of the lower half of the modes. The modes have Bose–Einstein statistics, and the structure is frozen at every temperature. Anharmonicity, the long free paths of sound waves, any electrons' heat and a film's interfaces are left out.", "known_error": "It usually reads low, and it failed its check on changes. For about 35 chalcogenide glasses and films at room temperature, it gave a median of about 0.75 of the measured value, and 0.6 to 1.15 for eight in ten. Most bulk selenides read about 0.7, as did Ge₂Sb₂Te₅, the best-measured film, while one laboratory's films and two Te-rich glasses mostly read high. It followed the changes among bulk Ge–Ga–Se glasses, but among like tellurides it did worse than assuming none. Other temperatures are unchecked, and many such glasses soften or crystallise below 600 K.", "at_300_k_w_per_m_k": 0.134, "along_x_y_and_z_at_300_k_w_per_m_k": [0.133, 0.126, 0.143], "by_temperature_w_per_m_k": {"100 K": 0.123, "150 K": 0.129, "200 K": 0.132, "250 K": 0.133, "300 K": 0.134, "400 K": 0.135, "500 K": 0.135, "600 K": 0.135}}, "run_times": ["r²SCAN+rVV10 relaxation, perturbation theory and Allen–Feldman sums in our DFT code (100 atoms): 845 s on 16 vCPUs (AMD EPYC)."]}